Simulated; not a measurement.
{"formula": "Y3AsP2", "space_group": "I4/mmm", "property": "band gap", "method": {"name": "HSE06, without phonons or spin–orbit coupling", "program": "dft", "known_error": "In our tests HSE06 closed several narrow gaps, of up to 0.3 eV, and an optical one of 0.75 eV. A zero can also be false where the real crystal has a lower symmetry."}, "values": {"band_gap_eV": 0.0}, "structure": {"cell": {"a": 4.053, "c": 17.188}, "sites": [["Y", "2a", 0, 0, 0], ["Y", "4e", 0, 0, 0.3311], ["As", "2b", 0, 0, 0.5], ["P", "4e", 0, 0, 0.1667]], "relaxed_in": "r²SCAN", "starting_structure": "a calculated one from the Alexandria database"}, "ground_state": {"method": "r²SCAN", "program": "dft", "energy_above_hull_meV_per_atom": 6, "band_gap_eV": 0.0, "magnetic_order": "none"}, "notes_on_the_results": {"notes": ["The valence and conduction bands overlap, by at least 0.43 eV."]}, "run_times": {"this_property": ["HSE06 single point with band energies (6 atoms, 147 k-points, bands at 5 k-points): 15 s on 16 vCPUs (AMD EPYC)."]}}